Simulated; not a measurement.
{"material": "amorphous Mg₀.₆Hf₀.₄O₁.₄ on InGaAs₂", "family": "amorphous insulators on silicon, germanium and other cubic channels", "design": {"channel": "InGaAs2", "host": "Mg", "guest": "Hf", "share": 0.4, "nitrogen": 0}, "what": "one cell of amorphous Mg₀.₆Hf₀.₄O₁.₄", "formula": "Hf19Mg28O66", "method": "Quenched from the melt with the learned potential PET-MAD, which also gave the vibrations, and relaxed with its cell in r²SCAN (our DFT code). The gap with vibrations is from one snapshot, so its difference from the gap at rest is noisy. A gap is at Γ. It passes over one filled level for every 20 anions, and up to as many empty ones that are spread over fewer than ten atoms. The optical permittivity is from r²SCAN in VASP.", "check_against_measurements": {"summary": "This method failed its check, against internal photoemission from one group on 12 channels and photoemission from seven groups on silicon. Between channels, a change in the insulator's conduction edge over the channel's valence edge was 0.68 eV off (root mean square), where 0.5 was allowed and predicting no change gives 0.70. A change of insulator was 0.69 eV off for electrons, against 0.64, and 0.87 for holes, against 0.92. Without silica, both were about twice as far off as predicting no change. Against internal photoemission, the conduction edges of insulators other than silica lay 0.5 eV too low on silicon, on average, and 0.5 eV too high on germanium. Barriers for holes were 0.7 eV too high on average, and Al₂O₃'s and HfO₂'s on silicon 0.9 to 2.3 eV too high. Nine of the alloy channels weren't compared, SiGe among them. The channel's gap, which the barrier for electrons subtracts, is unchecked, as are the density, the permittivity and the bonds.", "properties": {}}, "caveats": ["By our own rule, a cell is partly crystallised if its cations' strongest Bragg peak is over half a perfect crystal's. Glassy ones have 0.15 to 0.4 of it, and some lie between.", "The hybrid's gaps of these glasses can miss those of real films by about 2 eV either way. Silica's is 9.9 eV against a measured 8.9 (Afanas'ev and Stesmans, 2000)."], "quench_ps": 15.0, "partly_crystallised": false, "density_g_cm3": 6.234, "optical_permittivity_zz": 3.496, "gap_ev": {"r2scan": 4.344, "hse06": 5.348, "dielectric_dependent_pbe0": 6.428, "dielectric_dependent_pbe0_with_vibrations": 6.179}, "cations": {"Hf": {"anions_around": 6.316, "median_bond_angstrom": 2.102}, "Mg": {"anions_around": 4.786, "median_bond_angstrom": 2.032}}, "largest_force_left_ev_angstrom": 0.054, "structure_from_learned_potential": {"lattice_angstrom": [[11.079, 0.0, 0.0], [0.0, 11.079, 0.0], [0.0, 0.0, 11.079]], "sites_fractional": [["Hf", 0.7586, 0.0193, 0.3709], ["O", 0.5037, 0.9822, 0.5515], ["O", 0.661, 0.3623, 0.8223], ["O", 0.5995, 0.1108, 0.3987], ["O", 0.623, 0.1329, 0.6724], ["Hf", 0.1882, 0.621, 0.5822], ["Hf", 0.8062, 0.3444, 0.9131], ["O", 0.7646, 0.6286, 0.4671], ["O", 0.9219, 0.2862, 0.5231], ["O", 0.4194, 0.054, 0.8295], ["O", 0.376, 0.8262, 0.9039], ["Mg", 0.1347, 0.7499, 0.1035], ["Mg", 0.16, 0.3245, 0.1438], ["O", 0.3098, 0.743, 0.6729], ["O", 0.3213, 0.4822, 0.5502], ["O", 0.5597, 0.5472, 0.0431], ["Mg", 0.5896, 0.8415, 0.1749], ["Mg", 0.7171, 0.1362, 0.146], ["O", 0.8713, 0.6919, 0.9074], ["Hf", 0.9907, 0.4063, 0.6536], ["O", 0.0502, 0.1284, 0.931], ["O", 0.151, 0.8902, 0.9771], ["Hf", 0.5351, 0.9327, 0.9071], ["Mg", 0.0935, 0.2898, 0.8732], ["Mg", 0.4652, 0.6788, 0.7362], ["Mg", 0.4292, 0.6753, 0.0042], ["O", 0.261, 0.0885, 0.0577], ["O", 0.4788, 0.9835, 0.0845], ["O", 0.0674, 0.0321, 0.5011], ["O", 0.8139, 0.4875, 0.0313], ["O", 0.555, 0.6147, 0.5831], ["Mg", 0.3109, 0.9058, 0.0709], ["Mg", 0.3556, 0.6795, 0.2838], ["O", 0.8555, 0.2088, 0.7693], ["O", 0.1648, 0.4745, 0.7143], ["O", 0.7079, 0.9753, 0.8465], ["Hf", 0.2947, 0.4137, 0.3699], ["Hf", 0.2682, 0.3149, 0.646], ["Mg", 0.1162, 0.8847, 0.6012], ["Mg", 0.9262, 0.797, 0.7789], ["O", 0.7426, 0.7031, 0.1623], ["O", 0.2764, 0.9143, 0.5048], ["O", 0.9567, 0.4175, 0.8379], ["Mg", 0.5031, 0.4423, 0.5475], ["Hf", 0.0426, 0.5778, 0.3395], ["O", 0.0504, 0.7555, 0.4729], ["O", 0.3857, 0.5742, 0.8599], ["Hf", 0.4007, 0.1402, 0.1708], ["Hf", 0.9614, 0.1233, 0.6179], ["Mg", 0.9576, 0.2794, 0.3287], ["Mg", 0.8609, 0.8392, 0.1748], ["O", 0.8163, 0.4694, 0.6484], ["Hf", 0.6712, 0.9545, 0.6415], ["O", 0.3341, 0.1321, 0.6028], ["O", 0.4922, 0.7879, 0.3202], ["Mg", 0.2304, 0.1035, 0.456], ["Mg", 0.6405, 0.2766, 0.3426], ["Hf", 0.7225, 0.6214, 0.6583], ["O", 0.8106, 0.0493, 0.5508], ["Mg", 0.23, 0.0814, 0.8722], ["O", 0.3481, 0.068, 0.3204], ["O", 0.5339, 0.8523, 0.7316], ["O", 0.266, 0.258, 0.826], ["O", 0.6515, 0.4307, 0.257], ["O", 0.2256, 0.6141, 0.3944], ["O", 0.3141, 0.7366, 0.1264], ["O", 0.7946, 0.1908, 0.003], ["O", 0.6307, 0.6156, 0.8161], ["O", 0.5643, 0.223, 0.18], ["O", 0.9, 0.4581, 0.3221], ["O", 0.7967, 0.7861, 0.661], ["O", 0.137, 0.9104, 0.2088], ["O", 0.6552, 0.34, 0.5152], ["O", 0.4668, 0.3312, 0.9835], ["O", 0.4107, 0.5167, 0.2649], ["Mg", 0.2326, 0.4971, 0.8921], ["O", 0.3301, 0.3073, 0.2012], ["Mg", 0.0693, 0.8982, 0.3666], ["Mg", 0.4251, 0.9313, 0.3996], ["Mg", 0.7182, 0.2838, 0.6701], ["O", 0.9493, 0.977, 0.7455], ["O", 0.2029, 0.9533, 0.7469], ["Mg", 0.5274, 0.4657, 0.881], ["Mg", 0.6092, 0.7133, 0.4304], ["O", 0.5857, 0.7842, 0.0037], ["O", 0.0843, 0.2488, 0.6894], ["O", 0.1314, 0.4327, 0.2797], ["O", 0.0364, 0.5264, 0.5259], ["O", 0.1236, 0.4091, 0.9999], ["O", 0.0583, 0.1882, 0.2053], ["O", 0.7102, 0.9654, 0.2013], ["Hf", 0.3672, 0.9409, 0.666], ["Hf", 0.0789, 0.0439, 0.1006], ["O", 0.2026, 0.284, 0.4727], ["O", 0.4541, 0.323, 0.6779], ["Mg", 0.793, 0.4465, 0.4639], ["O", 0.0806, 0.7376, 0.7099], ["Hf", 0.5045, 0.4071, 0.1511], ["O", 0.8962, 0.896, 0.3402], ["Hf", 0.874, 0.0581, 0.8941], ["Hf", 0.2058, 0.7822, 0.8428], ["Mg", 0.9901, 0.5496, 0.9681], ["Hf", 0.7141, 0.6515, 0.986], ["O", 0.9153, 0.9646, 0.0494], ["O", 0.1402, 0.6479, 0.9449], ["O", 0.6895, 0.8691, 0.4719], ["O", 0.8049, 0.1845, 0.2983], ["Hf", 0.506, 0.1774, 0.5408], ["Mg", 0.7847, 0.5299, 0.2089], ["O", 0.446, 0.3153, 0.4243], ["Mg", 0.4451, 0.233, 0.8381], ["Mg", 0.861, 0.7825, 0.4794], ["O", 0.0019, 0.6758, 0.1941]]}, "structure_after_r2scan": {"lattice_angstrom": [[11.4, -0.028, 0.201], [-0.028, 10.861, -0.194], [0.201, -0.194, 11.039]], "sites_fractional": [["Hf", 0.7522, 0.0274, 0.3698], ["O", 0.5046, 0.9814, 0.5556], ["O", 0.6711, 0.3671, 0.8261], ["O", 0.5941, 0.1097, 0.3994], ["O", 0.6215, 0.1355, 0.675], ["Hf", 0.1985, 0.6127, 0.587], ["Hf", 0.8101, 0.3471, 0.9129], ["O", 0.7562, 0.6238, 0.4606], ["O", 0.9231, 0.2863, 0.5232], ["O", 0.4171, 0.0506, 0.8309], ["O", 0.3767, 0.8206, 0.9025], ["Mg", 0.1381, 0.7472, 0.1047], ["Mg", 0.1646, 0.3194, 0.1463], ["O", 0.3172, 0.736, 0.6771], ["O", 0.3263, 0.48, 0.5535], ["O", 0.5595, 0.5481, 0.043], ["Mg", 0.5881, 0.8429, 0.1739], ["Mg", 0.7143, 0.1453, 0.1463], ["O", 0.8627, 0.7024, 0.9021], ["Hf", 0.9932, 0.4093, 0.6557], ["O", 0.0492, 0.1257, 0.9282], ["O", 0.1577, 0.8935, 0.9774], ["Hf", 0.5362, 0.9328, 0.9052], ["Mg", 0.0893, 0.2899, 0.8729], ["Mg", 0.4669, 0.675, 0.7419], ["Mg", 0.4303, 0.6748, 0.0048], ["O", 0.2577, 0.0949, 0.0623], ["O", 0.4741, 0.9848, 0.0815], ["O", 0.0713, 0.0278, 0.4985], ["O", 0.8141, 0.4922, 0.035], ["O", 0.5539, 0.6166, 0.5834], ["Mg", 0.3107, 0.9074, 0.0696], ["Mg", 0.354, 0.685, 0.2876], ["O", 0.8578, 0.207, 0.7672], ["O", 0.1667, 0.4735, 0.7178], ["O", 0.7071, 0.9801, 0.8462], ["Hf", 0.2971, 0.4117, 0.371], ["Hf", 0.2681, 0.3132, 0.6471], ["Mg", 0.121, 0.8888, 0.6004], ["Mg", 0.9281, 0.7901, 0.7656], ["O", 0.7393, 0.7095, 0.1611], ["O", 0.2832, 0.9071, 0.5079], ["O", 0.9608, 0.4197, 0.8429], ["Mg", 0.5025, 0.4442, 0.5497], ["Hf", 0.0458, 0.5791, 0.3421], ["O", 0.0254, 0.7509, 0.449], ["O", 0.3881, 0.5648, 0.8634], ["Hf", 0.4006, 0.1419, 0.1702], ["Hf", 0.96, 0.1221, 0.6151], ["Mg", 0.9532, 0.281, 0.3263], ["Mg", 0.8431, 0.8554, 0.1633], ["O", 0.8248, 0.4786, 0.6489], ["Hf", 0.6695, 0.9552, 0.6403], ["O", 0.3359, 0.1303, 0.6045], ["O", 0.4944, 0.7877, 0.3187], ["Mg", 0.2355, 0.0943, 0.4577], ["Mg", 0.6276, 0.2832, 0.3468], ["Hf", 0.7183, 0.6235, 0.6535], ["O", 0.8099, 0.0527, 0.5484], ["Mg", 0.229, 0.0819, 0.8758], ["O", 0.3496, 0.0625, 0.3169], ["O", 0.5373, 0.8499, 0.7305], ["O", 0.2605, 0.2612, 0.8283], ["O", 0.652, 0.4359, 0.2562], ["O", 0.2276, 0.6175, 0.4009], ["O", 0.3125, 0.7375, 0.1298], ["O", 0.7999, 0.1941, 0.0044], ["O", 0.6291, 0.6152, 0.8143], ["O", 0.5613, 0.2243, 0.1819], ["O", 0.9031, 0.4614, 0.3248], ["O", 0.7954, 0.7882, 0.655], ["O", 0.1247, 0.9088, 0.2061], ["O", 0.6552, 0.3436, 0.5223], ["O", 0.4682, 0.3257, 0.9866], ["O", 0.416, 0.5207, 0.2743], ["Mg", 0.2347, 0.4905, 0.8956], ["O", 0.3314, 0.3113, 0.2032], ["Mg", 0.0491, 0.9026, 0.3608], ["Mg", 0.4321, 0.9357, 0.4002], ["Mg", 0.7222, 0.282, 0.6708], ["O", 0.9528, 0.9741, 0.7374], ["O", 0.2068, 0.9521, 0.7478], ["Mg", 0.5296, 0.4605, 0.8805], ["Mg", 0.6044, 0.7085, 0.4265], ["O", 0.5855, 0.7858, 0.0012], ["O", 0.0836, 0.2473, 0.6854], ["O", 0.1378, 0.427, 0.2902], ["O", 0.0486, 0.5237, 0.5296], ["O", 0.1238, 0.4063, 0.0069], ["O", 0.0531, 0.1882, 0.2051], ["O", 0.7042, 0.9725, 0.197], ["Hf", 0.3699, 0.934, 0.6683], ["Hf", 0.0756, 0.0415, 0.0959], ["O", 0.2134, 0.2779, 0.474], ["O", 0.451, 0.3263, 0.6839], ["Mg", 0.7968, 0.4405, 0.4667], ["O", 0.0886, 0.7384, 0.7016], ["Hf", 0.5092, 0.4116, 0.1539], ["O", 0.8848, 0.9034, 0.3289], ["Hf", 0.8744, 0.0557, 0.8919], ["Hf", 0.2083, 0.7801, 0.8411], ["Mg", 0.9997, 0.5461, 0.9969], ["Hf", 0.7149, 0.6509, 0.9834], ["O", 0.9157, 0.9643, 0.0427], ["O", 0.1411, 0.6464, 0.9411], ["O", 0.6864, 0.869, 0.4682], ["O", 0.7971, 0.1943, 0.301], ["Hf", 0.5055, 0.1784, 0.5488], ["Mg", 0.7874, 0.537, 0.2162], ["O", 0.4526, 0.3141, 0.4255], ["Mg", 0.4332, 0.2316, 0.8407], ["Mg", 0.8489, 0.7831, 0.4667], ["O", 0.0144, 0.6438, 0.177]]}, "run_times": ["r²SCAN and HSE06 on the channel's crystal in our DFT code (8 atoms): 279 s on 16 vCPUs (AMD EPYC).", "melt, quench and vibrations of the glass with PET-MAD, 6 runs (113 atoms): 3,678 to 3,972 s each on 4 vCPUs (AMD EPYC).", "r²SCAN relaxation of the glass in our DFT code, 6 runs (113 atoms): 161 to 482 s each on 16 vCPUs (AMD EPYC, Intel Xeon).", "levels of the glass in our DFT code, once with HSE06 and twice with dielectric-dependent PBE0, 6 runs (113 atoms): 420 to 601 s each on 16 vCPUs (AMD EPYC).", "melt and quench of the insulator on the channel with PET-MAD, 10 runs (256 atoms): 572 to 1,459 s each on 16 vCPUs (AMD EPYC, Intel Xeon).", "r²SCAN relaxation of the stack in our DFT code, 10 runs (256 atoms): 349 to 1,620 s each on 16 vCPUs (AMD EPYC)."]}